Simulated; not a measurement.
{"formula": "Na2Pt(SeO3)2", "space_group": "C2/m", "property": "effective masses", "method": {"name": "r²SCAN without spin–orbit coupling or phonons, as the bare bands' conductivity masses, averaged over each edge's carriers at 300 K", "program": "The DFT code and BoltzTraP2 26.3.1"}, "notes": ["A carrier's mass is the harmonic mean over directions.", "The distance to the next band is the least at one k-point, among the states within 0.1 eV of the edge.", "Spin–orbit coupling on its heavy atoms can change the masses markedly.", "Values are capped at 50 mₑ. A heavier mass is only rough, and the interpolation's noise can make it far too light.", "Coordinates of k are in the reciprocal axes of the conventional cell.", "The remaining notes are on the crystal's structure and ground state.", "In our tests on compounds of Rh, Ir, Pd, Pt or Au with oxygen or a halogen, the gap in r²SCAN was typically 30 to 50% narrower than HSE06's, which may itself be too wide.", "With spin–orbit coupling a gap in r²SCAN is usually too narrow, so it needn't be nearer the real one than the gap without."], "caution": "Some of these results are doubtful; see the notes after them.", "values": {"electron_mass_mₑ": 1.4, "electron_masses_by_direction_mₑ": {"along b": 0.69, "at 4° from the normal to the ab plane": 2.1, "at 4° from a": 3.8}, "electron_density_of_states_mass_mₑ": 2.5, "effective_density_of_conduction_states_at_300_K_per_cm3": 9.8e+19, "conduction_bottom_at": "near k = (0, 0.43, 0.5)", "distance_to_the_next_conduction_band_eV": 1.19, "hole_mass_mₑ": 7.3, "hole_masses_by_direction_mₑ": {"along b": 2.5, "at 5° from the normal to the bc plane": "over 50", "at 5° from c": "over 50"}, "hole_density_of_states_mass_mₑ": 17, "effective_density_of_valence_states_at_300_K_per_cm3": 1.7e+21, "valence_top_at": "near k = (0.83, 0.5, −0.4)", "distance_to_the_next_valence_band_eV": 0.28}, "structure": {"cell": {"a": 11.236, "b": 5.349, "c": 6.766, "beta": 121.18}, "sites": [["Na", "4i", 0.3559, 0, 0.2141], ["Pt", "2a", 0, 0, 0], ["Se", "4i", 0.2986, 0, 0.6987], ["O", "4i", 0.4078, 0, 0.6045], ["O", "8j", 0.1544, 0.2542, 0.1045]], "relaxed_in": "r²SCAN", "starting_structure": "a calculated one from the Alexandria database"}, "ground_state": {"method": "r²SCAN", "program": "dft", "energy_above_hull_meV_per_atom": 34, "magnetic_order": "none"}, "notes_on_the_results": {"notes": ["Holes, whose edge lies at a point near k = (0.83, 0.5, −0.4): 2.53 mₑ along b, 100 at 5° from the normal to the bc plane and 270 at 5° from c, with a harmonic mean of 7.33. Their density-of-states mass, with all bands and valleys, is 16.9 mₑ. At the edge's own wavevector, the next band lies 0.37 eV lower. Among the states within 0.1 eV of the edge, that vertical distance falls to about 0.28 eV."], "on_the_method": {"known_error": "We have no test on bands as narrow as its holes', whose masses depend strongly on the functional, and whose real carriers often hop as small polarons."}}, "run_times": {"this_property": ["r²SCAN single point with band energies, 2 runs (11 atoms, 60 k-points): 4 s (bands at 2 k-points) and 9 s (bands at 95 k-points) on 4 vCPUs (AMD EPYC).", "r²SCAN single point with band energies, 4 runs (11 atoms, 60 k-points): from 10 s (bands at 320 k-points) to 18 s (bands at 258 k-points) on 16 vCPUs (Intel Xeon), summing to 59 s.", "BoltzTraP2, band interpolation and Boltzmann transport (11 atoms, 3 bands, 603 irreducible k-points): 7 s on 4 vCPUs (Intel Xeon).", "Together these used 17 vCPU-minutes."]}}